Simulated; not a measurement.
{"formula": "Mo3Ir", "space_group": "Pm-3n", "property": "electric field gradients and quadrupole couplings", "method": {"name": "r²SCAN", "program": "dft", "known_error": "In our tests on 74 crystals, 83 quadrupole couplings of various elements lay typically 10% from the measured ones, and within 25% four times in five, though small ones can be far off."}, "notes": ["The gradients are for atoms at rest. Vzz is the tensor's principal value of largest size. A coupling is the size of eQVzz/h, for the isotope's tabulated quadrupole moment Q (Stone, IAEA, INDC(NDS)-0833, 2021).", "Spin–orbit coupling is left out, which can move the gradients at and beside Ir. In our tests it moved some heavy elements' by next to nothing, and Bi's in Bi₂Se₃ by over half."], "structure": {"cell": {"a": 4.967}, "sites": [["Mo", "6c", 0.25, 0, 0.5], ["Ir", "2a", 0, 0, 0]], "relaxed_in": "r²SCAN", "starting_structure": "a calculated one from the Materials Project"}, "values": {"sites": {"Mo": {"Vzz_1e21_V_per_m2": 2.86, "asymmetry": 0.0, "Vzz_axis": "along ⟨100⟩ (towards a neighbouring Mo)", "isotope": "95Mo", "quadrupole_coupling_size_MHz": 1.52, "highest_NQR_line_MHz": 0.456}, "Ir": {"Vzz_1e21_V_per_m2": 0.0}}}, "ground_state": {"method": "r²SCAN", "program": "dft", "energy_above_hull_meV_per_atom": 75, "magnetic_order": "none"}, "notes_on_the_results": {"notes": ["By Löwdin's projections, Mo's d orbitals hold 5.26 electrons, and dxy + dx²−y² − (dxz + dyz)/2 − dz² is −0.19, with z along the axis of Vzz. These counts move charge from anions to cations, so they compare only between sites with like neighbours, and to about 0.03 electron. A positive imbalance makes Vzz more positive, but uneven p orbitals, which aren't counted, often outweigh it."]}, "run_times": {"this_property": ["r²SCAN single point with electric field gradients, 2 runs (8 atoms): 10 s (1,458 k-points) and 16 s (3,456 k-points) on 4 vCPUs (AMD EPYC).", "r²SCAN single point (8 atoms, 686 k-points): 12 s on 4 vCPUs (Intel Xeon).", "Together these used 2.5 vCPU-minutes."]}}